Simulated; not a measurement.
{"formula": "Ag2Cr2TiSe6", "space_group": "P-31m", "property": "dielectric response", "method": {"name": "r²SCAN finite displacements for the vibrations and the Born charges, by forces and Berry phases, and PBEsol+U (U = 2.8 eV on Cr) perturbation theory for the electronic permittivity, at 0 K, in its magnetic order and averaged over that order's domains", "program": "dft", "known_error": "In our tests on magnetic insulators, nearly all with a U, PBEsol's electronic permittivity on its own structures was typically 17% above the measured one (17 crystals, whose mean errors ran from 5 to 40%), and in CrN, where it stood in as it does here, both permittivities were about 35% above those of one measured film."}, "notes": ["The remaining notes are on the crystal's structure and ground state.", "r²SCAN can choose the wrong magnetic order, or give one to a crystal that really has none."], "caution": "Some of these results are doubtful; see the notes after them.", "values": {"static_permittivity": null, "electronic_permittivity": null, "ionic_permittivity": null, "refractive_index": null, "principal_refractive_indices": null, "birefringence": null, "reflectance_below_the_gap": null, "electronic_polarisability_Å3_per_formula_unit": null, "static_permittivity_tensor": null, "electronic_permittivity_tensor": null, "born_charges_e": null, "infrared_active_frequencies_cm-1": null, "permittivity_that_each_adds": null, "other_optical_frequencies_cm-1": null, "highest_polar_longitudinal_frequency_cm-1": null}, "structure": {"cell": {"a": 6.365, "c": 6.62}, "sites": [["Ag", "2c", "1/3", "2/3", 0], ["Cr", "2d", "1/3", "2/3", 0.5], ["Ti", "1b", 0, 0, 0.5], ["Se", "6k", 0.3323, 0, 0.2826]], "relaxed_in": "r²SCAN", "starting_structure": "a calculated one from the Alexandria database"}, "ground_state": {"method": "r²SCAN", "program": "dft", "energy_above_hull_meV_per_atom": 15, "magnetic_order": "antiferromagnetic"}, "notes_on_the_results": {"notes": ["Perturbation theory here doesn't take r²SCAN with spin, so the electronic permittivity is PBEsol+U's, on the same structure. HSE06 gave no electronic permittivity. The response to a field didn't converge with the k-points of our usual mesh, and no finer one was run. So PBEsol stood in for HSE06, with a U of 2.8 eV on Cr. In our tests PBEsol+U's value was 8 to 34% above HSE06's in seven magnets, and 81% in one with a narrow gap, so it doesn't compare well with another crystal's in HSE06.", "The numbers that follow are only as calculated, and are too unsure to count as results. The response to a field didn't converge with the k-points of our usual mesh, and a run on a finer one gave no result. The DFT code puts the error of ε∞ at 2.5.", "Electronic permittivity ε∞, with the ions held: 23.44 in the plane of a and b and 17.22 along c, with a mean of 21.36. Well below the gap and above the vibrations, the mean gives a refractive index of 4.622, and the birefringence is 0.692, with the lower index for a field along c.", "Born charges in e, as means over directions: Ag +1.63 (principal values +1.45, +1.45 and +1.99), Cr +1.83 (principal values +0.45, +2.52 and +2.52), Ti +7.49 (principal values +4.46, +9.00 and +9.00), Se −2.40 (principal values −3.27, −2.51 and −1.42).", "Static permittivity, with the ions free and the cell held: 60.6 in the plane of a and b and 25.6 along c, with a mean of 48.9. Of the 27.6 that the ions add to the mean permittivity, 9.85 comes from the vibration at 51 cm⁻¹ (kinetic energy 66% Ag and 26% Se), 8.35 from that at 88 cm⁻¹ (52% Se and 40% Ti) and 5.17 from that at 204 cm⁻¹ (51% Se and 47% Ti). The polar vibrations' mean frequency, weighted by what each adds and taken over inverse squares, is 72 cm⁻¹.", "Optical vibrations at Γ, without the longitudinal shift, run from 51 to 275 cm⁻¹, and number 30. The lowest optical vibration's kinetic energy is 66% Ag and 26% Se, and the highest one's 59% Cr, 22% Se and 19% Ti. With the field that a long polar wave brings, the highest frequency in any direction is 282 cm⁻¹, and that vibration's kinetic energy is 52% Cr, 24% Ti and 24% Se.", "A comparison in PBEsol, with a U of 2.8 eV on Cr, on the crystal relaxed again, gave no result. This cell's response would need more memory than we allow. That relaxation, and any run in PBEsol with phonons or Berry phases, count in this record's times, but not in its values.", "The remaining notes are on the crystal's structure and ground state.", "The crystal's relaxation moved far from the starting structure.", "The crystal's relaxation began in space group C2/m with 11 atoms in the primitive cell, and ended within 0.03 Å of the higher symmetry of space group P-31m.", "Without a U, the gap in r²SCAN of a compound with moments on an open d shell can be several times too narrow."]}, "run_times": {"this_property": ["r²SCAN finite-difference Γ-point phonons with their ground state (22 atoms, 96 k-points, spin-polarised): 60 min on 16 vCPUs (Intel Xeon).", "r²SCAN single point with Berry-phase polarisation, 19 runs (22 atoms, 108 k-points, spin-polarised): 76 s to 3.4 min each on 16 vCPUs, summing to 44 min.", "HSE06 single point (22 atoms, 16 k-points, spin-polarised): 2.2 min on 16 vCPUs (Intel Xeon).", "HSE06 DFPT permittivity and Born charges with their ground state (22 atoms, 16 k-points, spin-polarised): 2.2 h on 32 vCPUs (Intel Xeon).", "PBEsol+U single point, 18 runs (22 atoms, spin-polarised): from 10 s (12 k-points, light settings) to 80 s (24 k-points) on 4 vCPUs (Intel Xeon), summing to 11 min.", "PBEsol+U single point, 2 runs (22 atoms, spin-polarised): 27 s (96 k-points) and 62 s (108 k-points) on 16 vCPUs (Intel Xeon).", "PBEsol+U search for the lowest filling of the orbitals, 3 runs (22 atoms, 9 k-points, spin-polarised, light settings): 18 to 25 s each on 4 vCPUs (Intel Xeon), summing to 66 s.", "PBEsol+U single point with band energies, 7 runs (22 atoms, 108 k-points, spin-polarised): from 25 s (bands at 25 k-points) to 89 s (bands at 105 k-points) on 16 vCPUs, summing to 6.7 min.", "PBEsol+U DFPT permittivity and Born charges with their ground state (22 atoms, 96 k-points, 256-point k-mesh for the field's response in a reduced basis, spin-polarised): 21 min on 32 vCPUs (Intel Xeon).", "PBEsol+U DFPT permittivity and Born charges with their ground state, out of memory, 2 runs (22 atoms, 384 k-points, spin-polarised): 37 to 51 s each on 32 vCPUs.", "PBEsol+U relaxation, 2 runs (22 atoms, spin-polarised): 43 s (108 k-points, 2 steps) and 53 s (48 k-points, 6 steps) on 16 vCPUs (Intel Xeon).", "PBEsol+U DFPT Γ-point phonons, permittivity and Born charges with their ground state (22 atoms, 96 k-points, 256-point k-mesh for the field's response in a reduced basis, spin-polarised): 39 min on 32 vCPUs (AMD EPYC).", "Together these used 135 vCPU-hours."]}}